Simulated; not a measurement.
{"formula": "Zr(SeO3)2", "space_group": "P-3m1", "property": "dielectric response", "method": {"name": "r²SCAN perturbation theory for the field, and r²SCAN+rVV10 finite displacements for the vibrations, at 0 K", "program": "dft"}, "notes": ["The indices and the reflectance, at normal incidence, hold well below the gap and above the vibrations, and the polarisability is by Clausius and Mossotti's relation. A single permittivity is a mean over directions, and the single index and the reflectance follow from the mean electronic permittivity. The principal indices are listed lowest first, and the birefringence is their spread.", "Tensors have x along a and y in the plane of a and b, and a Born tensor is that of the atom at its site's listed position, with a row for each direction of the field.", "The listed frequencies are harmonic, at Γ and transverse, with each degenerate set given once, and a negative one is imaginary. Stability away from Γ wasn't calculated.", "The remaining notes are on the crystal's structure and ground state.", "The gap in r²SCAN+rVV10 is typically 20 to 30% too narrow, by our tests."], "values": {"static_permittivity": null, "electronic_permittivity": 3.68, "ionic_permittivity": null, "refractive_index": 1.92, "principal_refractive_indices": [1.73, 2.005, 2.005], "birefringence": 0.274, "reflectance_below_the_gap": 0.099, "electronic_polarisability_Å3_per_formula_unit": 15.8, "static_permittivity_tensor": null, "electronic_permittivity_tensor": [[4.02, 0, 0], [0, 4.02, 0], [0, 0, 2.99]], "born_charges_e": [{"site": "Zr", "mean": 6.59, "tensor": [[7.28, 0, 0], [0, 7.28, 0], [0, 0, 5.21]]}, {"site": "Se", "mean": 3.38, "tensor": [[4.04, 0, 0], [0, 4.04, 0], [0, 0, 2.04]]}, {"site": "O", "mean": -2.22, "tensor": [[-3.32, 1.32, -1.79], [1.32, -1.8, 1.03], [-0.76, 0.44, -1.55]]}], "infrared_active_frequencies_cm-1": [182, 252, 265, 328, 376, 708, 905], "permittivity_that_each_adds": null, "other_optical_frequencies_cm-1": [-85, -51, 138, 199, 205, 356, 413, 718, 984], "highest_polar_longitudinal_frequency_cm-1": 972}, "structure": {"cell": {"a": 5.553, "c": 5.243}, "sites": [["Zr", "1a", 0, 0, 0], ["Se", "2d", "1/3", "2/3", 0.3681], ["O", "6i", 0.176, 0.824, 0.2264]], "relaxed_in": "r²SCAN+rVV10", "starting_structure": "a calculated one from the Alexandria database"}, "ground_state": {"method": "r²SCAN+rVV10", "program": "dft", "energy_above_hull_meV_per_atom": 42, "magnetic_order": "none"}, "notes_on_the_results": {"notes": ["The static permittivity is too unsure to count as a result. A vibration at Γ is imaginary, at 85i cm⁻¹, so in r²SCAN+rVV10 the crystal would distort, unless zero-point motion or heat holds it. The ions' response holds only at a minimum. Moving the atoms along the vibration at 85i cm⁻¹ would lower the space group to P-3. As calculated, the static permittivity would be 15.6 in the plane of a and b and 6.17 along c, with a mean of 12.4.", "The lowest optical vibration's kinetic energy is 100% O, and the highest one's 95% O.", "The structure's symmetry forbids piezoelectricity.", "The remaining notes are on the crystal's structure and ground state.", "The crystal lies 42 meV per atom above another structure of this formula, one built by analogy with a form of TiSe₂O₆, in space group P2_1/c."], "on_the_method": {"known_error": "In our tests against measurements, in r²SCAN, electronic permittivities under 5, in transition metals' compounds, were typically 10% off (4 crystals)."}}, "run_times": {"this_property": ["r²SCAN+rVV10 finite-difference Γ-point phonons with their ground state (9 atoms, 80 k-points): 22 s on 16 vCPUs (Intel Xeon).", "r²SCAN DFPT permittivity and Born charges with their ground state (9 atoms, 80 k-points, further k-points of its own for the field's response): 15 s on 4 vCPUs (Intel Xeon).", "Together these used 6.9 vCPU-minutes."]}}